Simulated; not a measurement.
{"formula": "Ca3IrGa3Ge2", "space_group": "P-62m", "property": "Mössbauer parameters", "of": {"nucleus": "193Ir"}, "method": {"name": "r²SCAN", "program": "dft", "known_error": "These runs use's own PAW data, which differ from the ground state's."}, "notes": ["Spin–orbit coupling is left out, which can move the gradients at and beside Ir. In our tests it moved some heavy elements' by next to nothing, and Bi's in Bi₂Se₃ by over half."], "values": {"sites": {"Ir": {"isomer_shift_mm_per_s": 0.24, "quadrupole_splitting_mm_per_s": -1.75, "Vzz_1e21_V_per_m2": -11.4, "asymmetry": 0, "Vzz_axis": "along c"}}}, "structure": {"cell": {"a": 6.935, "c": 4.322}, "sites": [["Ca", "3f", 0.4213, 0, 0], ["Ir", "1a", 0, 0, 0], ["Ga", "3g", 0.7706, 0, 0.5], ["Ge", "2d", "1/3", "2/3", 0.5]], "relaxed_in": "r²SCAN", "starting_structure": "a calculated one from the Alexandria database"}, "ground_state": {"method": "r²SCAN", "program": "dft", "energy_above_hull_meV_per_atom": 48, "magnetic_order": "none"}, "notes_on_the_results": {"notes": ["The parameters are for atoms at rest. Velocities are for the γ ray of 73 keV. The splitting has the sign of eQVzz, for the ground level's tabulated quadrupole moment Q of +751 mb (Stone, IAEA, INDC(NDS)-0833, 2021).", "By Löwdin's projections in the DFT code, Ir's d orbitals hold 8.16 electrons, and dxy + dx²−y² − (dxz + dyz)/2 − dz² is +0.18, with z along the axis of Vzz. These counts move charge from anions to cations, so they compare only between sites with like neighbours, and to about 0.03 electron. A positive imbalance makes Vzz more positive, but uneven p orbitals, which aren't counted, often outweigh it.", "The isomer shift is against Ir metal, from the density at the nucleus by a straight line that is fitted to the measured shifts of 7 sites. So few sites make the known error itself unsure, and five of them are complex ions, which we calculated in salts of our own choice."]}, "run_times": {"this_property": ["r²SCAN single point with electric field gradients (9 atoms, 2,736 k-points): 68 s on 4 vCPUs (Intel Xeon).", "r²SCAN single point with electric field gradients on a coarser k-mesh as a check (9 atoms, 1,215 k-points): 59 s on 4 vCPUs (Intel Xeon).", "r²SCAN single point (9 atoms, 588 k-points): 32 s on 4 vCPUs (AMD EPYC).", "Together these used 11 vCPU-minutes."]}}